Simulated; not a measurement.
{"material": "amorphous LaAlO₃", "defect": "interstitial N", "method": "These results are calculated by density functional theory, in the hybrid HSE06 unless a key names another functional. The film is modelled by 6 periodic cells, with no surface, which were chosen from 8 for a low energy and a wide gap. First the learned potential PET-MAD-S 1.6 quenched them from the melt at about 60 K/ps, with springs to keep hot anions from pairing. r²SCAN then aged each by keeping whichever of over 100 local disturbances lowered it, and r²SCAN+rVV10 relaxed it to zero stress. Plain r²SCAN then relaxed its atoms once more. Each site is a random hollow of a cell. The film only relaxes about the defect, and isn't melted or annealed with it, so an impurity that was there during growth may be bonded otherwise. The search can move the defect by a bond or more, and to another place at each charge. Our plane-wave PAW DFT code relaxed each charge at fixed volume and spin, first in r²SCAN (500 eV) from distorted starts and from the neighbouring charges' structures, and then in HSE06 (450 eV) from the best of those, at the k-point (¼, ¼, ¼), with Γ too for the band edges. Spin–orbit coupling and zero-point motion are left out. Charged cells have Kumagai and Oba's correction, and vertical levels that of Gake et al., both in our own code, with the film's dielectric constants from perturbation theory in r²SCAN, at Γ in one to three of its cells.", "known_error": "In our tests, mostly on vacancies, H and main-group guests in oxides and nitrides, a site's thermodynamic level in HSE06 moved by 0.05 eV in VASP at the same structures (root mean square), by 0.2 in a cell four times as large, and by 0.2 with 60% more starts, which moved a mean of six sites by 0.1. Most hardly moved, and a few by 1 eV or more. Those starts moved HSE06's vertical levels by 0.4 eV, and formation energies in both HSE06 and r²SCAN by 0.2, apart from two sites in Si₃N₄. Where we compared them, HSE06's gaps of such cells lay from about 1.5 eV under measured ones (SiO₂ and AlN) to about 1 over (Nb₂O₅), so whether a level near an edge is in a real film's gap isn't settled.", "check_against_measurements": "In HSE06, eleven vertical levels in amorphous oxides were 0.9 eV from measured absorption, photoemission and detrapping energies (root mean square), which misses our bar of 0.6, though an absorption also has the attraction that these leave out. The error in a change was 1.2 eV, against 2.1 for predicting none. HSE06's thermodynamic levels in two silicate glasses failed against redox potentials in melts: under 80% of pairs were in order, and changes were worse than predicting none. A melt compensates each charge and these cells don't, and the errors follow the defect's charge, by about 1 eV for each unit.", "definitions": "A level is the Fermi level at which two relaxed charges are equal in energy, whatever barrier lies between them. A vertical level keeps the atoms of its first charge, and has no attraction between electron and hole. Each method's edges are its own highest filled and lowest empty levels of the same cell with nothing added. They can be tail states, and they and the film's own traps can lie on the miscoordinated atoms that a fast quench leaves. U is the level at which a charge gains an electron less that at which it loses one. It is given only at sites where every carrier is on or beside the defect, so its mean needn't be the difference of the mean levels. A carrier counts as spread if under about half of it lies in a sphere of 15 atoms' volume. So small a cell can't hold a shallow, hydrogen-like state. A state with no unpaired electron is spin-restricted. Each method has its own state of each charge, which is the lowest that it found, except that one with a spread carrier has to be 0.7 eV lower to count, and one with a carrier trapped elsewhere 0.5 eV. Charges that weren't tried can be lower, as the film itself can trap further carriers. A bond is any contact within 0.45 Å of the covalent radii's sum that no third atom bridges at over 80°. Formation energies have the Fermi level at the method's own valence edge, and exchange atoms with N₂ molecules. They leave out what the glass itself gained, where undoing the defect shows a gain. An atom's spin or share is that in its Voronoi cell.", "charges_tried": ["+1", "0", "−1", "−2", "−3"], "site": "5 of 6", "place_angstrom": [8.23, 2.6, 10.78], "the_host_cells_atoms_by_number_of_bonds_in_r2scan": {"Al": {"4": 17, "5": 4}, "La": {"5": 2, "6": 3, "7": 13, "8": 3}, "O": {"3": 23, "4": 38, "5": 2}}, "structure_before_relaxing_made_from_the_r2scan_host": {"lattice_angstrom": [[12.096, -0.073, 0.108], [-0.079, 11.02, -0.047], [0.104, -0.046, 11.244]], "positions_angstrom": {"Al1": [0.77, 8.32, 5.55], "Al2": [2.89, 8.77, 4.11], "Al3": [4.6, 5.72, 1.09], "Al4": [5.71, 1.34, 2.55], "Al5": [9.34, 0.6, 2.74], "Al6": [5.94, 9.63, 8.11], "Al7": [11.64, 0.06, 6.78], "Al8": [9.26, 5.46, 4.61], "Al9": [7.1, 4.08, 8.03], "Al10": [11.42, 5.72, 6.35], "Al11": [1.93, 6.3, 7.54], "Al12": [6.08, 7.78, 10.46], "Al13": [5.08, 6.49, 6.6], "Al14": [11.59, 6.5, 3.32], "Al15": [3.02, 8.82, 7.15], "Al16": [7.51, 5.33, 10.33], "Al17": [8.92, 10.6, 7.87], "Al18": [7.37, 9.77, 1.69], "Al19": [12.08, 1.27, 9.54], "Al20": [9.85, -0.16, 10.96], "Al21": [2.77, 9.16, 10.23], "La22": [2.31, 1.0, 4.18], "La23": [10.64, 4.57, 9.66], "La24": [2.7, 2.01, 0.45], "La25": [9.86, 9.1, 4.39], "La26": [9.48, 7.28, 0.85], "La27": [8.74, 2.22, 5.39], "La28": [1.43, 6.04, 11.43], "La29": [11.6, 3.18, 2.11], "La30": [7.63, 3.83, 2.19], "La31": [2.76, 5.39, 3.71], "La32": [8.23, 7.25, 7.61], "La33": [3.66, 0.78, 8.26], "La34": [4.22, 4.38, 9.4], "La35": [6.47, 6.92, 3.92], "La36": [6.75, 1.45, 10.27], "La37": [4.19, 9.48, 1.5], "La38": [0.3, 10.07, 1.31], "La39": [5.9, 10.49, 5.09], "La40": [1.32, 3.11, 7.17], "La41": [5.02, 3.24, 5.57], "La42": [11.62, 8.39, 9.1], "O43": [11.49, 2.68, 8.63], "O44": [7.3, 10.29, 7.16], "O45": [4.6, 9.65, 7.0], "O46": [2.32, 9.49, 5.63], "O47": [11.35, 8.01, 2.48], "O48": [9.45, 2.34, 2.91], "O49": [8.75, 7.04, 5.16], "O50": [3.62, 3.14, 7.52], "O51": [7.16, 2.69, 7.01], "O52": [4.24, 8.27, 10.6], "O53": [6.11, 10.66, 2.53], "O54": [11.71, 9.58, 5.78], "O55": [2.76, 3.28, 4.66], "O56": [4.47, 2.16, 10.04], "O57": [4.62, 8.75, 3.91], "O58": [11.27, 0.91, 11.1], "O59": [-0.23, -0.1, 8.42], "O60": [3.54, 6.91, 1.84], "O61": [8.41, 5.06, 8.61], "O62": [12.29, 3.92, 11.41], "O63": [4.32, 0.97, 5.65], "O64": [11.53, 6.98, 5.07], "O65": [2.51, 9.65, 8.6], "O66": [7.77, 4.57, 4.43], "O67": [1.98, 5.44, 9.04], "O68": [6.65, 3.78, 9.73], "O69": [1.1, 1.65, 2.17], "O70": [12.77, 1.2, 6.09], "O71": [11.29, 6.51, 10.73], "O72": [5.56, -0.17, 9.3], "O73": [1.31, 8.35, 10.8], "O74": [10.83, -0.25, 2.89], "O75": [5.66, 6.04, -0.34], "O76": [2.19, 9.79, 2.88], "O77": [5.73, 5.24, 2.34], "O78": [1.04, 5.3, 6.37], "O79": [2.63, 10.62, 0.06], "O80": [8.4, 11.07, 4.15], "O81": [8.85, 0.26, 9.56], "O82": [6.43, 9.0, 0.47], "O83": [10.46, 9.27, 11.1], "O84": [8.1, 8.48, 2.64], "O85": [10.34, 4.51, 5.63], "O86": [10.87, 6.28, 7.9], "O87": [10.03, 5.63, 3.01], "O88": [1.72, 1.71, 9.43], "O89": [9.61, 9.0, 7.96], "O90": [6.29, 7.61, 6.07], "O91": [1.84, 7.41, 4.37], "O92": [8.64, 4.79, 0.24], "O93": [3.54, 7.05, 7.26], "O94": [5.81, 5.16, 7.52], "O95": [4.0, 1.18, 2.36], "O96": [3.38, 4.54, 0.5], "O97": [6.25, 8.08, 8.74], "O98": [9.91, 0.51, 6.69], "O99": [7.94, 7.06, 10.34], "O100": [1.18, 7.84, 7.22], "O101": [4.66, 5.67, 5.09], "O102": [8.62, 0.02, 1.17], "O103": [6.44, 2.14, 1.2], "O104": [12.73, 5.33, 2.68], "O105": [6.43, 2.05, 4.0], "N106": [8.23, 2.6, 10.78]}}, "gap_in_hse06_ev": 5.19, "gap_in_r2scan_ev": 4.09, "levels": [{"charges": "+1/0", "above_valence_edge_in_hse06_ev": 2.01, "below_conduction_edge_in_hse06_ev": 3.19, "above_valence_edge_in_r2scan_ev": 1.25}, {"charges": "0/−1", "above_valence_edge_in_hse06_ev": 2.57, "below_conduction_edge_in_hse06_ev": 2.63, "above_valence_edge_in_r2scan_ev": 1.57}, {"charges": "−1/−2", "above_valence_edge_in_hse06_ev": 2.99, "below_conduction_edge_in_hse06_ev": 2.2, "above_valence_edge_in_r2scan_ev": 1.99}, {"charges": "−2/−3", "above_valence_edge_in_hse06_ev": 3.12, "below_conduction_edge_in_hse06_ev": 2.08, "above_valence_edge_in_r2scan_ev": 2.31}], "vertical_levels": [{"from_charge": "+1", "to_charge": "0", "above_valence_edge_in_hse06_ev": 3.65, "below_conduction_edge_in_hse06_ev": 1.54}, {"from_charge": "0", "to_charge": "+1", "above_valence_edge_in_hse06_ev": 1.0, "below_conduction_edge_in_hse06_ev": 4.19}, {"from_charge": "0", "to_charge": "−1", "above_valence_edge_in_hse06_ev": 4.73, "below_conduction_edge_in_hse06_ev": 0.46}, {"from_charge": "−1", "to_charge": "0", "above_valence_edge_in_hse06_ev": 0.54, "below_conduction_edge_in_hse06_ev": 4.65}, {"from_charge": "−2", "to_charge": "−1", "above_valence_edge_in_hse06_ev": 0.95, "below_conduction_edge_in_hse06_ev": 4.24}, {"from_charge": "−2", "to_charge": "−3", "above_valence_edge_in_hse06_ev": 4.41, "below_conduction_edge_in_hse06_ev": 0.79}, {"from_charge": "−3", "to_charge": "−2", "above_valence_edge_in_hse06_ev": 1.85, "below_conduction_edge_in_hse06_ev": 3.35}], "u_by_charge_in_hse06_ev": {"0": 0.56, "−1": 0.42, "−2": 0.13}, "states_in_hse06": [{"charge": "+1", "unpaired_electrons": 0, "carriers": "on or beside the defect", "lowest_of_the_charges_tried_at_fermi_levels": "below 2.01 eV", "formation_energy_in_hse06_ev": 1.2, "formation_energy_in_r2scan_ev": 1.84, "correction_included_in_hse06_ev": 0.17, "bonds_of_the_added_N": "O at 1.23, La at 2.49, La at 2.67 Å", "new_bonds_between_anions": ["O62–N106 at 1.23 Å"], "other_minima": [{"uncorrected_energy_over_this_in_hse06_ev": 0.09, "unpaired_electrons": 0}], "unpaired_electrons_tried_in_either_method": [0, 2], "starts": {"HSE06": 2, "r²SCAN": 17}, "largest_force_ev_per_angstrom": 0.019, "relaxed_positions_of_atoms_that_moved_over_0.15_angstrom": {"La23": [10.48, 4.59, 9.52], "La27": [8.59, 2.14, 5.38], "La28": [1.53, 6.2, 11.45], "La29": [11.76, 3.07, 2.88], "O58": [11.33, 0.74, 11.02], "O59": [-0.16, -0.08, 8.28], "O62": [12.45, 3.59, 11.75], "O67": [2.03, 5.56, 9.14], "O70": [12.61, 1.29, 5.89], "O71": [11.37, 6.31, 10.78], "N106": [11.26, 3.3, 11.73]}}, {"charge": "0", "unpaired_electrons": 1, "carriers": "on or beside the defect", "lowest_of_the_charges_tried_at_fermi_levels": "above 2.01 eV and below 2.57 eV", "formation_energy_in_hse06_ev": 3.21, "formation_energy_in_r2scan_ev": 3.09, "bonds_of_the_added_N": "O at 1.34, La at 2.48, La at 2.64, La at 2.65 Å", "new_bonds_between_anions": ["O92–N106 at 1.34 Å"], "atoms_with_most_spin": [{"atom": "N106", "spin": 0.69}, {"atom": "O92", "spin": 0.23, "from_the_added_atom_angstrom": 1.3, "bonds": "N at 1.34, La at 2.42, La at 2.44, La at 2.54 Å"}], "other_minima": [{"uncorrected_energy_over_this_in_hse06_ev": 0.35, "unpaired_electrons": 1}], "unpaired_electrons_tried_in_either_method": [1, 3], "starts": {"HSE06": 3, "r²SCAN": 25}, "largest_force_ev_per_angstrom": 0.021, "relaxed_positions_of_atoms_that_moved_over_0.15_angstrom": {"Al3": [4.62, 5.83, 0.99], "Al6": [6.1, 9.68, 8.15], "Al8": [9.38, 5.5, 4.52], "Al9": [7.09, 4.24, 8.1], "Al12": [5.74, 8.02, 10.43], "Al14": [11.96, 6.61, 3.47], "Al16": [7.27, 5.35, 10.41], "Al21": [2.57, 9.31, 10.21], "La24": [2.56, 2.14, 0.4], "La26": [9.74, 7.27, 1.15], "La30": [7.71, 3.8, 2.05], "La31": [2.97, 5.36, 3.52], "La32": [8.29, 7.29, 7.37], "La36": [6.86, 1.55, 10.34], "La37": [4.11, 9.65, 1.52], "O45": [4.7, 9.58, 7.1], "O46": [2.38, 9.33, 5.64], "O47": [11.5, 8.07, 2.61], "O51": [7.3, 2.92, 7.05], "O52": [4.07, 8.47, 10.52], "O55": [2.95, 3.29, 4.46], "O58": [11.34, 0.68, 11.08], "O60": [3.5, 7.0, 1.66], "O61": [8.2, 5.42, 8.86], "O62": [12.82, 3.72, 11.5], "O66": [7.86, 4.71, 4.21], "O71": [11.31, 6.36, 10.82], "O72": [5.7, -0.13, 9.32], "O75": [5.62, 6.28, -0.49], "O79": [2.48, 10.71, 0.09], "O83": [10.28, 9.13, 11.07], "O87": [10.36, 5.67, 3.06], "O91": [1.69, 7.38, 4.23], "O92": [9.75, 3.53, 0.56], "O97": [6.58, 8.19, 8.93], "O99": [8.21, 5.68, 11.79], "O104": [12.91, 5.35, 2.65], "N106": [8.88, 3.14, 10.95]}}, {"charge": "−1", "unpaired_electrons": 0, "carriers": "on or beside the defect", "lowest_of_the_charges_tried_at_fermi_levels": "above 2.57 eV and below 2.99 eV", "formation_energy_in_hse06_ev": 5.78, "formation_energy_in_r2scan_ev": 4.65, "correction_included_in_hse06_ev": 0.05, "bonds_of_the_added_N": "O at 1.55, Al at 2.05, La at 2.53, La at 2.55, La at 3.22 Å", "new_bonds_between_anions": ["O92–N106 at 1.55 Å"], "other_minima": [{"uncorrected_energy_over_this_in_hse06_ev": 0.62, "unpaired_electrons": 2}], "unpaired_electrons_tried_in_either_method": [0, 2], "starts": {"HSE06": 2, "r²SCAN": 27}, "largest_force_ev_per_angstrom": 0.022, "relaxed_positions_of_atoms_that_moved_over_0.15_angstrom": {"Al4": [5.55, 1.26, 2.43], "Al5": [9.28, 0.57, 2.89], "Al8": [9.43, 5.47, 4.55], "Al12": [5.77, 7.91, 10.45], "Al14": [11.89, 6.59, 3.4], "Al16": [7.46, 5.3, 10.7], "Al21": [2.61, 9.28, 10.18], "La23": [10.43, 4.62, 9.67], "La24": [2.55, 2.08, 0.39], "La26": [9.66, 7.15, 0.98], "La27": [9.02, 2.65, 5.97], "La29": [11.46, 3.37, 2.08], "La30": [7.52, 3.56, 2.43], "La31": [2.93, 5.41, 3.62], "La32": [8.3, 7.04, 7.58], "La40": [1.24, 3.13, 7.33], "O48": [9.45, 2.28, 3.12], "O51": [6.89, 2.55, 7.1], "O52": [4.08, 8.38, 10.53], "O55": [2.87, 3.3, 4.46], "O60": [3.47, 6.96, 1.67], "O61": [8.75, 4.41, 7.65], "O66": [7.94, 4.52, 4.52], "O68": [6.85, 3.91, 9.73], "O77": [5.44, 5.19, 2.49], "O79": [2.49, 10.68, 0.06], "O80": [8.27, 10.82, 4.12], "O85": [10.57, 4.51, 5.54], "O87": [10.31, 5.67, 3.05], "O92": [7.89, 5.51, 1.16], "O95": [3.86, 1.08, 2.22], "O97": [6.41, 8.12, 8.86], "O99": [8.51, 6.38, 9.86], "O103": [6.33, 2.07, 1.11], "O104": [12.89, 5.36, 2.64], "O105": [6.19, 1.99, 3.88], "N106": [8.99, 4.45, 11.76]}}, {"charge": "−2", "unpaired_electrons": 1, "carriers": "on or beside the defect", "lowest_of_the_charges_tried_at_fermi_levels": "above 2.99 eV and below 3.12 eV", "formation_energy_in_hse06_ev": 8.77, "formation_energy_in_r2scan_ev": 6.65, "correction_included_in_hse06_ev": 0.29, "bonds_of_the_added_N": "Al at 2.02, La at 2.49, La at 2.53, La at 3.21 Å", "atoms_with_most_spin": [{"atom": "N106", "spin": 0.85}, {"atom": "O92", "spin": 0.11, "from_the_added_atom_angstrom": 2.5, "bonds": "Al at 1.82, La at 2.35, La at 2.37, La at 2.90 Å"}], "unpaired_electrons_tried_in_either_method": [1], "starts": {"HSE06": 2, "r²SCAN": 30}, "largest_force_ev_per_angstrom": 0.02, "relaxed_positions_of_atoms_that_moved_over_0.15_angstrom": {"Al4": [5.53, 1.32, 2.46], "Al5": [9.25, 0.59, 2.91], "Al12": [5.75, 7.87, 10.47], "Al16": [7.52, 5.19, 10.86], "Al21": [2.58, 9.28, 10.19], "La23": [10.4, 4.55, 9.54], "La24": [2.47, 2.14, 0.36], "La27": [8.93, 2.58, 5.84], "La29": [11.44, 3.27, 1.98], "La30": [7.53, 3.66, 2.35], "La32": [8.26, 7.03, 7.59], "La37": [4.06, 9.56, 1.49], "La42": [11.49, 8.31, 9.12], "O48": [9.42, 2.31, 3.17], "O51": [6.86, 2.56, 7.06], "O52": [4.07, 8.42, 10.54], "O60": [3.44, 6.98, 1.67], "O61": [8.74, 4.41, 7.63], "O62": [12.68, 3.7, 11.44], "O68": [6.79, 3.94, 9.69], "O69": [0.96, 1.72, 2.18], "O71": [11.31, 6.33, 10.77], "O73": [1.18, 8.38, 10.7], "O77": [5.26, 5.1, 2.54], "O79": [2.42, 10.67, 0.09], "O80": [8.27, 10.91, 4.19], "O85": [10.53, 4.5, 5.51], "O87": [10.17, 5.6, 2.99], "O92": [7.63, 5.79, 1.34], "O95": [3.83, 1.12, 2.25], "O97": [6.42, 8.13, 8.89], "O99": [8.51, 6.32, 9.94], "O103": [6.27, 2.13, 1.13], "O105": [6.21, 2.03, 3.89], "N106": [8.95, 3.89, 11.45]}}, {"charge": "−3", "unpaired_electrons": 0, "lowest_of_the_charges_tried_at_fermi_levels": "above 3.12 eV", "formation_energy_in_hse06_ev": 11.89, "formation_energy_in_r2scan_ev": 8.95, "correction_included_in_hse06_ev": 0.78, "bonds_of_the_added_N": "Al at 1.92, La at 2.38, La at 2.43, La at 2.76 Å", "other_minima": [{"uncorrected_energy_over_this_in_hse06_ev": 0.18, "unpaired_electrons": 0}], "unpaired_electrons_tried_in_either_method": [0], "starts": {"HSE06": 2, "r²SCAN": 13}, "largest_force_ev_per_angstrom": 0.044, "relaxed_positions_of_atoms_that_moved_over_0.15_angstrom": {"Al6": [6.06, 9.74, 8.21], "Al9": [7.05, 4.08, 7.82], "Al12": [5.76, 7.87, 10.48], "Al13": [5.1, 6.56, 6.43], "Al16": [7.47, 5.2, 10.8], "Al21": [2.59, 9.26, 10.23], "La23": [10.2, 4.46, 9.51], "La24": [2.54, 2.12, 0.4], "La26": [9.42, 7.14, 0.91], "La28": [1.32, 5.91, 11.26], "La31": [2.85, 5.33, 3.52], "La32": [8.22, 7.04, 7.55], "La33": [3.83, 0.89, 8.29], "La35": [6.3, 6.88, 3.56], "La36": [6.97, 1.78, 10.29], "La37": [4.15, 9.63, 1.53], "La42": [11.46, 8.25, 9.09], "O45": [4.71, 9.7, 7.09], "O48": [9.48, 2.27, 3.06], "O49": [8.91, 6.96, 5.17], "O51": [6.84, 2.57, 6.97], "O52": [4.07, 8.38, 10.63], "O56": [4.45, 2.33, 10.08], "O57": [4.65, 8.92, 3.94], "O58": [11.35, 0.71, 11.11], "O60": [4.19, 7.08, 2.02], "O61": [8.65, 4.61, 7.62], "O62": [12.78, 3.59, 11.5], "O66": [7.86, 4.43, 4.5], "O68": [6.64, 4.03, 9.53], "O71": [11.24, 6.23, 10.75], "O72": [5.72, -0.01, 9.36], "O73": [1.18, 8.35, 10.72], "O77": [5.3, 4.75, 2.51], "O79": [2.45, 10.66, 0.12], "O83": [10.32, 9.15, 11.08], "O85": [10.56, 4.46, 5.47], "O90": [6.35, 7.62, 5.89], "O92": [7.43, 5.95, 1.36], "O94": [5.8, 5.25, 7.37], "O96": [3.33, 4.77, 0.47], "O97": [6.38, 8.17, 8.89], "O99": [8.47, 6.39, 9.97], "N106": [8.67, 3.76, 11.2]}}]}